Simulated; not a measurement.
{"film": "amorphous In–Zn oxide (In:Zn = 1:5)", "defect": "an oxygen vacancy", "method": "Plane-wave PAW DFT in VASP 6.6.1, with the potentials In_d, Ga_d_GW, Zn, O and H, at 450 eV, in a periodic amorphous cell of about 72 metal atoms, made self-consistent at the one k-point (¼, ¼, ¼). Each run begins with a rough one in PBEsol, which in a charged cell gives a BRMIX warning, as it starts from neutral atoms. Every run is a single point at a structure that r²SCAN relaxed in our DFT code, in a cell that a learned potential had quenched. A defect's structure is a minimum from a search about one site. It needn't be the lowest there, nor its charge the stable one. The cell has one defect for about 100 O, and a uniform background cancels any charge. Its O are matched to the perfect film's by the least movement, which also names any vacant site, and a distance from the defect is from the nearest of that site and its H. r²SCAN and LAK are meta-GGAs, and HSE06 is a screened hybrid. A shift is a core electron's binding energy, as XPS sees it, less its element's mean in the perfect cell. An initial-state shift has no hole, and is that of the depth of r²SCAN's 1s level, for the metals too. A shift with the hole comes from the cost in total energy of taking an electron from one atom's O 1s, In 3d, Ga 2p or Zn 2p shell and out of the cell, while the valence electrons relax, without spin, and the atoms and the other core electrons are held. That cost less the 1s level's depth is set against its mean over eight O, or two atoms of that metal, drawn at random from the perfect cell, and the difference is added to the initial-state shift. A defect's cell is aligned with the perfect one on the levels of the half of the atoms that lie furthest from the defect. The atoms described are any hydroxyl's O, the nearest metal to any H on metal and, where electrons are trapped, the nearby metal or pair of metals whose spheres gain most s electrons in r²SCAN. Beside an H, those must also match the metals that hold the electrons in our DFT code. If that leaves no O or no metal, the most changed one is added, which is that within 4 Å whose 1s level the defect moves most, up or down. In, Ga and Zn count as bonded to O within 2.65, 2.35 and 2.5 Å, and to H within 2.45, 2.2 and 2.25, and H to O within 1.3.", "film's_making": "The film is modelled by 6 cubic, periodic and stoichiometric cells of 150 atoms, with no surface and no hydrogen of their own. A learned potential cooled each from a melt, at 30 K/ps from 1,900 to 700 K, at no pressure. Most compositions were cooled more slowly, but those like this one then tend to crystallise. 2 more of this film's cells were dropped for beginning to crystallise. r²SCAN relaxed the cells to zero pressure, though a cube keeps a shear stress of about 1 GPa, and aged them: it put a vacancy (neutral, and +2) or a proton at each O, or a hydride beside each metal atom, relaxed, undid that and relaxed again, and kept any form that was over 0.04 eV lower with no O–O or metal–metal bond. A wider search can still find lower ones. A sputtered or ALD film isn't made so, and its structure may differ.", "known_errors": "An initial-state shift can have the wrong sign beside a defect: in our first 450 or so defects, r²SCAN's hole added 0.4 to 1.0 eV at a hydroxyl, and took 0.3 to 1.0 eV from a metal with trapped electrons, 0.2 ± 0.1 from a hydride's metal and 0.1 ± 0.2 from an O beside a vacancy. Beside a charged defect that was alone, with no free carriers, the shifts would be roughly 0.2 eV higher for each positive charge and lower for each negative one, which can be 100% of them, and that isn't added. The few drawn atoms leave the zero of the shifts with a hole unsure by about 0.04 eV, or 8% of a shift of 0.5 eV. In five defects' cells, a cutoff of 600 eV or four k-points moved r²SCAN's shifts by at most 0.01 eV, or 2% of their mean size. Between gases, such shifts were within about 5% of those of PySCF with all electrons, though each metal had only two or three gases. No larger cell was tried, and no second code has repeated a film.", "lab_check": "Against hydroxyls' measured O 1s shifts in eight crystalline hydroxides and oxyhydroxides, r²SCAN's were 14% (0.16 eV) off on average, mostly too small, which passes our bar of 25%. LAK's and HSE06's were 12% off. In amorphous InGaZnO₄, ZnGa₂O₄ and ZnAl₂O₄, seven separations of O 1s from a metal's line, less the same in that metal's own oxide, were 92% (0.23 eV) off in r²SCAN, which misses that bar, though the sources themselves scatter by 0.1 to 0.3 eV. The shifts of metal–metal bonds in GaSe and InSe had the right sign and were 33% too small, but are too few for a test. No shift at a vacancy or a hydride was checked.", "series": "XPS shifts: oxygen vacancies in amorphous In–Zn oxide (In:Zn = 1:5)", "cell": {"name": "cell 3, site 145", "atoms_with_no_defect": "In12 Zn60 O78", "side_Å": 12.24, "film's_density_g/cm³": 5.92}, "charge": "+2", "metals_about_the_vacant_site_in_the_perfect_film": "InZn3", "atoms_within_4_Å_of_the_defect_or_described_below,_by_their_numbers_in_this_cell,_xyz_in_Å": "the vacant site: 0.00 0.00 0.00; Zn 49: 0.03 -1.44 1.72; In 4: 1.11 -1.05 -1.66; Zn 51: -1.85 1.37 0.38; O 74: 2.15 0.63 -1.00; O 117: 1.44 -1.97 0.33; O 96: 0.94 0.17 2.30; Zn 60: 2.18 0.80 0.93; O 102: -0.82 -1.96 -1.72; O 73: -2.95 0.17 -0.55; O 119: -1.78 -2.06 1.32; O 95: -0.88 2.89 -0.35; Zn 39: 0.39 2.11 2.54; O 82: -1.51 2.00 2.18; In 5: -2.35 -0.65 -2.45; Zn 65: -1.48 -3.14 -0.28; O 143: -1.69 1.27 -2.81; O 114: 1.97 2.72 1.36; O 103: 1.02 0.15 -3.52; Zn 36: -3.44 -1.08 0.88; Zn 45: 0.79 3.78 0.24; Zn 68: 3.18 -1.82 1.40", "about_this_form": ["A wider search in r²SCAN has since found a lower form at this site and charge."], "atoms": [{"line": "O 1s of atom 117", "is": "the most changed O within 4 Å", "neighbours_(and_how_many_O_each_metal_has)": "Zn at 1.98 Å (4 O), Zn at 2.05 Å (4 O), Zn at 2.05 Å (4 O), In at 2.22 Å (5 O)", "from_the_defect_Å": 2.46, "in_the_perfect_film": "Zn at 1.94 Å (4 O), Zn at 1.94 Å (4 O), Zn at 2.10 Å (5 O), In at 2.23 Å (6 O)", "moved_from_there_Å": 0.17, "initial-state_shift_in_r²SCAN_eV": 0.49, "of_which_the_change_from_the_perfect_film_eV": 0.6, "shift_with_the_hole_eV": {"r²SCAN": 0.34, "LAK": 0.38, "HSE06": 0.38}}, {"line": "Zn 2p of atom 51", "is": "the most changed metal within 4 Å", "neighbours": "O at 1.87, 1.94, 1.95 and 2.41 Å; nearest metal Zn at 2.58 Å", "from_the_defect_Å": 2.34, "in_the_perfect_film": "O at 1.84, 1.92, 1.96 and 2.07 Å; nearest metal Zn at 2.69 Å", "moved_from_there_Å": 1.14, "initial-state_shift_in_r²SCAN_eV": 0.66, "of_which_the_change_from_the_perfect_film_eV": 1.03, "shift_with_the_hole_eV": {"r²SCAN": 0.52, "LAK": 0.54, "HSE06": 0.55}}], "other_atoms_within_4_Å": {"columns": "the atom (and its neighbours), its distance from the defect in Å, its initial-state shift in r²SCAN, and the change in that from the perfect film, in eV", "rows": ["Zn 49 (4 O, was 5 O) 2.24 0.27 0.68", "In 4 (5 O, was 6 O) 2.26 0.40 0.64", "O 74 (In2Zn2) 2.45 0.08 0.31", "O 96 (Zn4) 2.49 0.28 0.25", "Zn 60 (4 O) 2.50 0.06 0.02", "O 102 (In2Zn2) 2.73 0.46 0.31", "O 73 (InZn3) 3.00 0.23 0.34", "O 119 (Zn4) 3.03 0.33 0.30", "O 95 (Zn4) 3.04 -0.17 -0.02", "Zn 39 (4 O) 3.32 0.01 -0.38", "O 82 (Zn4) 3.33 0.16 0.14", "In 5 (5 O) 3.45 -0.06 -0.16", "Zn 65 (4 O) 3.48 -0.03 0.16", "O 143 (InZn2, was InZn3) 3.52 -0.75 -0.41", "O 114 (InZn3) 3.62 0.29 -0.14", "O 103 (In2Zn2) 3.66 -0.16 0.20", "Zn 36 (4 O) 3.71 -0.34 0.24", "Zn 45 (4 O) 3.87 0.03 0.12", "Zn 68 (4 O) 3.92 0.27 0.12"]}, "initial-state_shifts_in_r²SCAN_of_the_cell's_77_O": {"mean_change_from_the_perfect_film_of_the_11_within_4_Å_eV": 0.17, "greatest_eV": {"here": 0.65, "at_the_same_sites_in_the_perfect_film": 0.75}, "number_over_+0.8_eV": {"here": 0, "at_the_same_sites_in_the_perfect_film": 0}}, "rough_addition_to_the_shifts_beside_the_defect_if_it_were_alone,_with_no_background_or_free_carriers,_as_a_point_charge_in_the_film's_calculated_static_permittivity_eV": 0.45, "mean_seconds_for_one_hole_on_16_vCPUs,_with_the_last_two_starting_from_r²SCAN's_orbitals": {"the start in PBEsol": 154, "r²SCAN": 256, "LAK": 386, "HSE06": 1690}, "run_times": ["r²SCAN ground state, with core levels and field gradients, in VASP, 2 runs (149 to 150 atoms): 383 to 422 s each on 16 vCPUs (AMD EPYC).", "single points with a core hole in r²SCAN, then LAK, then HSE06, in VASP, 2 runs (149 atoms): 1,735 to 3,241 s each on 16 vCPUs (AMD EPYC).", "LAK ground state, with core levels and field gradients, in VASP (149 atoms): 700 s on 16 vCPUs (AMD EPYC).", "HSE06 ground state, with core levels and field gradients, in VASP (149 atoms): 2,624 s on 16 vCPUs (AMD EPYC)."]}